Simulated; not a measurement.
{"formula": "ZnTa2(P2O7)3", "space_group": "P2_1/c", "property": "refractive index and optical absorption", "method": {"name": "r²SCAN by independent particles, moved to HSE06's gap, without excitons, local fields, phonons or spin–orbit coupling", "program": "dft", "known_error": "In our tests on 54 crystals with direct gaps over 1.2 eV, it missed the refractive index measured below the gap by 3% on average, while Abbe numbers were about a quarter too high, and absorption near the edge was often only half the measured."}, "notes": ["The onsets share the error of HSE06's gap. In our tests on 35 oxides of early transition metals to which it gave over 4 eV, HSE06's gap was always wider than the measured one, mostly an edge of absorption, by 1.0 eV on average.", "The remaining notes are on the crystal's structure and ground state.", "In a wide-gap oxide of Ti, V, Nb, Ta, Mo or W, the gap in r²SCAN is typically 0 to 15% below the measured edge of absorption, by our tests.", "With spin–orbit coupling a gap in r²SCAN is usually too narrow, so it needn't be nearer the real one than the gap without."], "caution": "Some of these results are doubtful; see the notes after them.", "values": {"refractive_index_at_long_wavelengths": 1.69, "electronic_permittivity": 2.87, "refractive_index_at_589_nm": 1.72, "refractive_index_at_589_nm_by_polarisation": {"at 6° from a": 1.7, "along b": 1.71, "nearly perpendicular to the ab plane": 1.74}, "birefringence_at_long_wavelengths": 0.033, "birefringence_at_589_nm": 0.037, "abbe_number": 41, "onset_of_direct_absorption_at_1_per_μm_eV": 5.24, "onset_above_band_gap_eV": 0.04, "onset_of_direct_absorption_at_10_per_μm_eV": 5.62, "direct_absorption_at_589_nm_per_μm": 0, "efficiency_of_an_ideal_solar_cell_0.5_μm_thick_by_direct_absorption_percent": 0.0}, "structure": {"cell": {"a": 6.539, "b": 7.908, "c": 16.585, "beta": 112.21}, "sites": [["Zn", "2a", 0, 0, 0], ["Ta", "4e", 0.2946, 0.0231, 0.3332], ["P", "4e", 0.1809, 0.6031, 0.3383], ["P", "4e", 0.206, 0.1168, 0.5194], ["P", "4e", 0.446, 0.6077, 0.6646], ["O", "2c", 0, 0, 0.5], ["O", "4e", -0.0074, 0.0775, 0.2553], ["O", "4e", 0.1392, 0.4996, 0.404], ["O", "4e", 0.1697, 0.2155, 0.05], ["O", "4e", 0.2035, 0.7049, 0.8558], ["O", "4e", 0.2421, 0.1146, 0.4327], ["O", "4e", 0.2729, 0.6354, 0.5779], ["O", "4e", 0.3576, 0.576, 0.737], ["O", "4e", 0.3874, 0.245, 0.3059], ["O", "4e", 0.399, 0.022, 0.5878], ["O", "4e", 0.4092, 0.5573, 0.3297]], "relaxed_in": "r²SCAN", "starting_structure": "a guess, made by putting other elements into another crystal's structure, and relaxing or resizing it with learned potentials"}, "ground_state": {"method": "r²SCAN", "program": "dft", "energy_above_hull_meV_per_atom": 0, "magnetic_order": "none"}, "notes_on_the_results": {"notes": ["Every transition is moved up by 1.33 eV, which makes the least direct gap 5.20 eV, as in HSE06. That is also its band gap.", "The transition across r²SCAN's least direct gap, at Γ, is forbidden or nearly so: its Kane energy 2|p|²/m is under 0.01 eV. The first transition at that point whose mean Kane energy is 1 eV or more lies 0.63 eV higher.", "The polarisations' onsets lie close together: their spread, from where one reaches 1 per μm to where all do, is 0.06 eV.", "Up to 12 eV, the mean ε₂, smoothed by 0.1 eV, has peaks of 2.1 at 6.2 eV and 2.2 at 7.8 eV.", "Spin–orbit coupling, which is left out, narrows the least direct gap by 0.10 eV, and may move the onsets by as much.", "The remaining notes are on the crystal's structure and ground state.", "The ground state's band edges weren't searched for again with spin–orbit coupling, so its gap with that may be too wide."]}, "run_times": {"this_property": ["HSE06 single point with band energies (60 atoms, 8 k-points, bands at 5 k-points): 36 s on 32 vCPUs (AMD EPYC).", "r²SCAN single point with independent-particle optics (60 atoms, 24 k-points, 12-point k-mesh for the optics, 386 bands, k·p interpolation between the k-points): 60 s on 16 vCPUs (AMD EPYC).", "r²SCAN single point with independent-particle optics (60 atoms, 24 k-points, 1 k-point for the optics, 120 empty bands): 31 s on 16 vCPUs (AMD EPYC).", "Together these used 43 vCPU-minutes."]}}